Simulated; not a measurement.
{"stack_from_the_bottom_up": "Ru(0001) | 4 atomic planes of Ta(110) | NiAl(110)", "subject": "The electrical resistance and the adhesion of a thin crystalline layer between two conductors, as at the floor of a via in a chip's wiring.", "series": ["Ru(0001) | 4 atomic planes of Ta(110) | another conductor (what changes is that conductor, and with it the match of the lattices)", "NiAl(110) | 4 atomic planes of Ta(110) | another conductor (what changes is that conductor, and with it the match of the lattices)", "Liners between Ru(0001) and NiAl(110) (what changes is the liner, which is one sheet, a film of about 1 nm, or a few such films)"], "method": {"structure": "Plane-wave PAW r²SCAN in our DFT code, at 0 K, with a smooth cutoff centred on 480 eV and no spin–orbit coupling. The slab has 203 atoms and 93 Å², with vacuum beyond it and a dipole correction. Its crystals share one plane lattice, at which each bulk was relaxed along the normal. Each lead's outer planes keep that bulk's spacing, and the upper ones move as one block. The rest was relaxed with 10 k-points in the plane and 0.2 eV of Gaussian smearing, without spin.", "search": "The learned potentials PET-MAD-XS and PET-MAD proposed forms, in 360 relaxations and short anneals. Those varied each crystal's translation and twin, and the number of each lead's atoms at its face (by whole formula units), which come from or go to its bulk. 2 of 2 independent searches ended within 0.01 J/m² of PET-MAD's lowest. r²SCAN relaxed 7 forms, and the lowest that kept both leads' crystals whole is given. The faces, their terminations and orientation, and the repeat were chosen, and not searched. The interfaces were kept sharp, so mixing and reaction weren't tried.", "resistance": "Landauer transmission at zero bias between two semi-infinite perfect crystals, from plane-wave PAW DFT in our DFT code, in r²SCAN, PBEsol and LAK (the meta-GGA of Lebeda, Aschebrock and Kümmel), all on one structure. The junction's potential comes from a slab of 358 atoms, with about 15 Å or more of each crystal, k-points that span 38 Å or more, a Gaussian smearing of 0.1 eV and no search for lower electronic states. Each crystal's potential comes from a bulk run of its own. The plane waves fade out smoothly around 480 eV in r²SCAN, 360 eV in PBEsol and 570 eV in LAK. The conductance per area, G, is averaged over the electrons' energies at 300 K, with the atoms at rest, and is summed over 58 inequivalent k-points in r²SCAN, on a fixed mesh of 14×8. With G₁ and G₂ the perfect crystals' ballistic conductances, the specific resistance is 1/G − (1/G₁ + 1/G₂)/2, a formula that takes the arriving electrons' directions to be randomised. 1 fΩ m² is 10⁻¹⁵ Ω m².", "adhesion": "The work of adhesion parts two materials. A bare lead is left with a perfect, pure face, for which any atoms come from or go to its bulk, and a film stays on its other side. Each half keeps the stack's plane lattice, and was shaken and relaxed by r²SCAN, with no search for reconstructions. The energies are single points with 20 k-points and 0.15 eV of smearing, extrapolated to none, each with a search for lower electronic states, which tries other magnetic orders in r²SCAN only. PBEsol and RPBE use r²SCAN's structures, scaled evenly to their own mean volume of the two leads."}, "checks_and_errors": {"resistance": "This method missed its lab check. On sharp joins of 27 pairs of elemental metals, the main method differed from the resistances measured in cold, mostly sputtered multilayers by a factor of 1.8 on average, with 16 too high, and several off by over threefold. A magnet counted by a quarter of the sum of its two spins' resistances. Without the 4 pairs that mix most in those samples the mean factor was 1.6. Where two pairs' measurements differ by over 75%, it ordered them rightly 83% of the time. Through a layer of h-BN it was many orders of magnitude under the one measurement, whose transferred sheet may not have been in clean contact. We found no usable measurement for a conducting liner, a residue or a compound's join. As a second code, SIESTA with TBtrans repeated 88 of our smaller junctions in PBEsol, on the same structures and by the same formula. Of those, 53 had a liner or residue, and 81 were drawn at random. It gave no result on 2 more. It hadn't finished 2 more. Our DFT code's whole resistance differed from SIESTA's by a median 1.9%, and by at most 17%.", "adhesion": "Works of adhesion missed our lab check, on 12 similar pairs, nearly all with Cu. Clean cells at 0 K differed from the measurements, most of which were made hot, by 99% of their size on average (10 too high).", "our_tests_of_these_stacks": "In 12 stacks, longer leads with refined k-points moved the resistance by under 4%, but by 9% through graphene. In eight, denser k-points moved the work by under 1%. Relaxing 4 Å more of each lead moved the work by up to 3%, and the resistance by up to 4% in six joins and by 5, 9 and 21% through three crystalline films. In 11 such stacks drawn at random, a search of twice the effort from another seed found a form over 0.01 J/m² lower once, by 0.08 J/m². The match matters more: Mo(001) | TiN(001) | Mo(001) had about three times the resistance and twice the adhesion with Mo[100] along TiN[110], atom for atom, as with their cube axes aligned, at 8:9 cells. ", "limits": "The film has no vacancies or grain boundaries, and its atoms are at rest, so it lacks a real film's own resistivity, and its resistance needn't rise with its thickness. A real liner is often amorphous, off its formula or oxidised. A small repeat has no widely spaced misfit dislocations, and fixes the crystals' orientation and strain."}, "layers_in_r²SCAN": {"lower Ru": {"crystal": "hcp", "surface_cells": 15, "principal_strains_in_the_plane_percent": [-1.0, -1.4], "strain_along_the_normal_percent": 0.6}, "Ta": {"crystal": "bcc", "surface_cells": 12, "principal_strains_in_the_plane_percent": [2.5, -2.3], "height_from_its_lowest_atom_to_its_highest_A": 7.07, "mean_and_largest_distance_of_an_atom_from_its_crystal's_site_A": [0.06, 0.21], "least_angle_between_its_closest_rows_and_those_of_the_crystal_below_deg": 4}, "upper NiAl": {"crystal": "CsCl type", "surface_cells": 8, "principal_strains_in_the_plane_percent": [1.2, -1.2], "strain_along_the_normal_percent": 0.1, "least_angle_between_its_closest_rows_and_those_of_the_crystal_below_deg": 4}, "atoms_added_to_the_lower_and_the_upper_lead's_perfect_face": [0, 0]}, "resistance": {"by_method": {"r²SCAN": {"specific_resistance_fOhm_m2": 2.05, "conductance_per_fOhm_m2": 0.3542, "perfect_crystal's_ballistic_conductance_per_fOhm_m2": {"lower Ru": 1.71, "upper NiAl": 1.03}, "percent_of_channels_reflected": {"lower Ru": 79.3, "upper NiAl": 65.6}, "percent_that_must_reflect_for_want_of_a_channel_at_the_same_wavevector_of_this_cell": {"lower Ru": 40.0, "upper NiAl": 0.0}, "change_in_the_resistance_on_every_other_k_point_percent": 1.2}, "PBEsol": {"specific_resistance_fOhm_m2": 1.97, "conductance_per_fOhm_m2": 0.3644, "perfect_crystal's_ballistic_conductance_per_fOhm_m2": {"lower Ru": 1.7, "upper NiAl": 1.03}, "percent_of_channels_reflected": {"lower Ru": 78.6, "upper NiAl": 64.7}, "percent_that_must_reflect_for_want_of_a_channel_at_the_same_wavevector_of_this_cell": {"lower Ru": 39.0, "upper NiAl": 0.0}, "change_in_the_resistance_on_every_other_k_point_percent": 1.2}, "LAK": {"specific_resistance_fOhm_m2": 2.2, "conductance_per_fOhm_m2": 0.3356, "perfect_crystal's_ballistic_conductance_per_fOhm_m2": {"lower Ru": 1.71, "upper NiAl": 1.03}, "percent_of_channels_reflected": {"lower Ru": 80.4, "upper NiAl": 67.3}, "percent_that_must_reflect_for_want_of_a_channel_at_the_same_wavevector_of_this_cell": {"lower Ru": 40.0, "upper NiAl": 0.0}, "change_in_the_resistance_on_every_other_k_point_percent": 1.9}}, "range_across_methods_as_percent_of_their_mean": 11.3, "what_it_adds_to_a_via_of_10_by_10_nm_in_r²SCAN_ohm": 20.5}, "adhesion": {"lower Ru | Ta": {"work_of_adhesion_J_m2": {"r²SCAN": 5.28, "PBEsol": 5.43, "RPBE": 4.53}, "work_functions_of_the_parted_faces_in_r²SCAN_eV": {"lower half": 5.01, "upper half": 4.84}}, "Ta | upper NiAl": {"work_of_adhesion_J_m2": {"r²SCAN": 3.62, "PBEsol": 3.68, "RPBE": 3.02}, "work_functions_of_the_parted_faces_in_r²SCAN_eV": {"lower half": 4.85, "upper half": 4.85}}}, "with_copper_for_comparison": {"Cu(111) | 4 atomic planes of Ta(110) | Cu(111)": {"specific_resistance_fOhm_m2": {"r²SCAN": 1.41, "PBEsol": 1.27, "LAK": 1.63}, "work_of_adhesion_J_m2": {"r²SCAN": 3.49, "PBEsol": 3.61, "RPBE": 2.76}}}, "bonds_and_charges_in_r²SCAN": {"lower Ru | Ta": {"spacing_of_the_two_first_layers_A": 2.29, "their_ranges_of_heights_A": [0.11, 0.03], "pairs_of_the_two_materials": {"Ru-Ta": {"shortest_A": 2.58, "within_3.48_A": {"per_nm2": 44.2, "mean_A": 2.87}}}, "atoms_at_the_interface": {"lower Ru": {"Ru": {"atoms": 15, "mean_bader_charge_e": -0.33}}, "Ta": {"Ta": {"atoms": 12, "mean_bader_charge_e": 0.39}}}}, "Ta | upper NiAl": {"spacing_of_the_two_first_layers_A": 2.32, "their_ranges_of_heights_A": [0.17, 0.38], "pairs_of_the_two_materials": {"Ta-Al": {"shortest_A": 2.69, "within_3.19_A": {"per_nm2": 21.6, "mean_A": 2.89}}, "Ta-Ni": {"shortest_A": 2.55, "within_3.3_A": {"per_nm2": 23.7, "mean_A": 2.86}}}, "atoms_at_the_interface": {"Ta": {"Ta": {"atoms": 12, "mean_bader_charge_e": 0.12}}, "upper NiAl": {"Ni": {"atoms": 8, "mean_bader_charge_e": -1.65}, "Al": {"atoms": 8, "mean_bader_charge_e": 1.53}}}}, "the leads' deeper relaxed planes": {"lower Ru": {"Ru": {"atoms": 30, "mean_bader_charge_e": 0.01}}, "upper NiAl": {"Ni": {"atoms": 16, "mean_bader_charge_e": -1.97}, "Al": {"atoms": 16, "mean_bader_charge_e": 1.91}}}, "net_bader_charge_e_per_nm2": {"lower Ru": -5.2, "Ta": 7.4, "upper NiAl": -2.2}}, "structure": {"about": "The relaxed slab. Its first 30 atoms and its next 32 are perfect crystal, which the lower and the upper lead continue.", "cell_A": [[7.0774, 0.0, 0.0], [2.5697, 13.107, 0.0], [0.0, 0.0, 42.0]], "atoms_A": [["Ru", 0.0, -0.001, 8.645], ["Ru", 2.53, 0.873, 8.645], ["Ru", 5.061, 1.747, 8.645], ["Ru", 0.514, 2.621, 8.645], ["Ru", 3.044, 3.494, 8.645], ["Ru", 5.575, 4.368, 8.645], ["Ru", 1.028, 5.242, 8.645], ["Ru", 3.558, 6.116, 8.645], ["Ru", 6.089, 6.99, 8.645], ["Ru", 1.542, 7.863, 8.645], ["Ru", 4.072, 8.737, 8.645], ["Ru", 6.603, 9.611, 8.645], ["Ru", 2.056, 10.485, 8.645], ["Ru", 4.586, 11.359, 8.645], ["Ru", 7.117, 12.232, 8.645], ["Ru", 8.632, 11.943, 6.5], ["Ru", 4.085, 12.816, 6.5], ["Ru", 4.046, 0.583, 6.5], ["Ru", 6.577, 1.457, 6.5], ["Ru", 2.03, 2.331, 6.5], ["Ru", 4.56, 3.205, 6.5], ["Ru", 7.09, 4.078, 6.5], ["Ru", 2.544, 4.952, 6.5], ["Ru", 5.074, 5.826, 6.5], ["Ru", 7.604, 6.7, 6.5], ["Ru", 3.057, 7.574, 6.5], ["Ru", 5.588, 8.447, 6.5], ["Ru", 8.118, 9.321, 6.5], ["Ru", 3.571, 10.195, 6.5], ["Ru", 6.102, 11.069, 6.5], ["Ni", 3.323, 7.624, 32.777], ["Ni", 5.735, 10.901, 32.777], ["Ni", 5.577, 1.071, 32.777], ["Ni", 0.912, 4.348, 32.777], ["Ni", 5.656, 5.986, 32.777], ["Ni", 8.068, 9.263, 32.777], ["Ni", 3.402, 12.54, 32.777], ["Ni", 3.245, 2.709, 32.777], ["Al", 5.696, 8.444, 32.777], ["Al", 8.108, 11.72, 32.777], ["Al", 0.872, 1.89, 32.777], ["Al", 3.284, 5.167, 32.777], ["Al", 8.029, 6.805, 32.777], ["Al", 3.363, 10.082, 32.777], ["Al", 3.205, 0.252, 32.777], ["Al", 5.617, 3.529, 32.777], ["Ni", 4.529, 9.263, 34.805], ["Ni", 6.941, 12.54, 34.805], ["Ni", 6.783, 2.709, 34.805], ["Ni", 2.118, 5.986, 34.805], ["Ni", 6.862, 7.624, 34.805], ["Ni", 2.197, 10.901, 34.805], ["Ni", 2.039, 1.071, 34.805], ["Ni", 4.45, 4.348, 34.805], ["Al", 6.902, 10.082, 34.805], ["Al", 6.744, 0.252, 34.805], ["Al", 2.078, 3.529, 34.805], ["Al", 4.49, 6.805, 34.805], ["Al", 2.157, 8.444, 34.805], ["Al", 4.569, 11.72, 34.805], ["Al", 4.411, 1.89, 34.805], ["Al", 6.823, 5.167, 34.805], ["Ru", 8.58, 11.975, 15.095], ["Ru", 4.028, 12.837, 15.105], ["Ru", 3.994, 0.595, 15.086], ["Ru", 6.538, 1.456, 15.046], ["Ru", 2.01, 2.319, 15.015], ["Ru", 4.555, 3.186, 15.017], ["Ru", 7.102, 4.055, 15.051], ["Ru", 2.571, 4.927, 15.092], ["Ru", 5.113, 5.805, 15.119], ["Ru", 7.649, 6.688, 15.128], ["Ru", 3.101, 7.575, 15.121], ["Ru", 5.62, 8.463, 15.095], ["Ru", 8.13, 9.349, 15.067], ["Ru", 3.555, 10.231, 15.055], ["Ru", 6.063, 11.108, 15.072], ["Ru", 7.045, -0.003, 12.913], ["Ru", 2.499, 0.865, 12.905], ["Ru", 5.033, 1.74, 12.898], ["Ru", 7.57, 2.618, 12.898], ["Ru", 3.034, 3.498, 12.905], ["Ru", 5.576, 4.375, 12.92], ["Ru", 1.038, 5.247, 12.935], ["Ru", 3.572, 6.117, 12.947], ["Ru", 6.103, 6.987, 12.954], ["Ru", 1.554, 7.859, 12.953], ["Ru", 4.077, 8.734, 12.946], ["Ru", 6.597, 9.613, 12.935], ["Ru", 9.117, 10.49, 12.922], ["Ru", 4.562, 11.365, 12.916], ["Ru", 7.086, 12.236, 12.916], ["Ru", 8.618, 11.942, 10.789], ["Ru", 4.069, 12.815, 10.786], ["Ru", 4.03, 0.581, 10.784], ["Ru", 6.563, 1.455, 10.784], ["Ru", 2.021, 2.331, 10.785], ["Ru", 4.556, 3.208, 10.787], ["Ru", 7.091, 4.085, 10.787], ["Ru", 2.547, 4.959, 10.787], ["Ru", 5.079, 5.831, 10.789], ["Ru", 7.609, 6.703, 10.792], ["Ru", 3.06, 7.574, 10.796], ["Ru", 5.588, 8.446, 10.797], ["Ru", 8.114, 9.318, 10.795], ["Ru", 3.564, 10.192, 10.793], ["Ru", 6.091, 11.067, 10.791], ["Ta", 3.845, 5.973, 17.378], ["Ta", 5.791, 3.8, 17.358], ["Ta", 0.697, 1.639, 17.365], ["Ta", 5.205, 12.563, 17.386], ["Ta", 7.099, 10.358, 17.362], ["Ta", 1.923, 8.163, 17.368], ["Ta", 1.273, 4.885, 17.369], ["Ta", 3.244, 2.72, 17.358], ["Ta", 5.213, 0.548, 17.38], ["Ta", 2.618, 11.46, 17.375], ["Ta", 4.508, 9.259, 17.363], ["Ta", 6.42, 7.066, 17.376], ["Ta", 4.199, 7.608, 19.701], ["Ta", 6.13, 5.418, 19.718], ["Ta", 0.989, 3.255, 19.738], ["Ta", 2.928, 1.094, 19.736], ["Ta", 7.433, 12.02, 19.711], ["Ta", 2.284, 9.816, 19.691], ["Ta", 1.628, 6.509, 19.711], ["Ta", 3.562, 4.329, 19.733], ["Ta", 5.501, 2.169, 19.739], ["Ta", 0.36, 0.004, 19.719], ["Ta", 4.864, 10.922, 19.699], ["Ta", 6.782, 8.716, 19.691], ["Ta", 4.539, 9.265, 21.979], ["Ta", 6.433, 7.067, 22.001], ["Ta", 1.284, 4.876, 22.043], ["Ta", 3.246, 2.71, 22.054], ["Ta", 5.212, 0.544, 22.04], ["Ta", 2.641, 11.463, 21.998], ["Ta", 1.939, 8.17, 21.978], ["Ta", 3.847, 5.978, 22.04], ["Ta", 5.799, 3.791, 22.057], ["Ta", 0.694, 1.629, 22.056], ["Ta", 5.222, 12.55, 22.036], ["Ta", 7.138, 10.359, 21.976], ["Ta", 4.993, 10.846, 24.303], ["Ta", 6.761, 8.713, 24.257], ["Ta", 1.458, 6.542, 24.355], ["Ta", 3.471, 4.332, 24.424], ["Ta", 5.567, 2.121, 24.425], ["Ta", 3.117, 13.027, 24.336], ["Ta", 2.313, 9.816, 24.257], ["Ta", 4.079, 7.683, 24.301], ["Ta", 5.95, 5.502, 24.333], ["Ta", 0.928, 3.3, 24.425], ["Ta", 3.025, 1.089, 24.424], ["Ta", 7.611, 11.986, 24.357], ["Ni", 6.785, 2.708, 26.748], ["Ni", 2.428, 5.876, 26.616], ["Ni", 4.53, 9.263, 26.466], ["Ni", 6.627, 12.648, 26.614], ["Ni", 1.786, 1.119, 26.684], ["Ni", 4.705, 4.297, 26.683], ["Ni", 6.855, 7.546, 26.566], ["Ni", 2.203, 10.977, 26.57], ["Al", 2.192, 3.495, 26.846], ["Al", 4.642, 6.701, 26.752], ["Al", 6.897, 10.177, 26.582], ["Al", 6.466, 0.291, 26.734], ["Al", 4.3, 1.922, 26.847], ["Al", 7.101, 5.125, 26.735], ["Al", 2.161, 8.35, 26.58], ["Al", 4.415, 11.821, 26.753], ["Ni", 0.974, 4.332, 28.812], ["Ni", 3.365, 7.63, 28.67], ["Ni", 5.693, 10.894, 28.672], ["Ni", 5.516, 1.084, 28.812], ["Ni", 3.244, 2.708, 28.857], ["Ni", 5.782, 5.972, 28.744], ["Ni", 8.068, 9.262, 28.601], ["Ni", 3.276, 12.552, 28.745], ["Al", 3.378, 5.157, 28.746], ["Al", 5.721, 8.453, 28.625], ["Al", 8.021, 11.718, 28.657], ["Al", 0.836, 1.889, 28.795], ["Al", 5.654, 3.528, 28.795], ["Al", 8.114, 6.806, 28.656], ["Al", 3.337, 10.07, 28.626], ["Al", 3.111, 0.259, 28.746], ["Ni", 2.14, 6.0, 30.752], ["Ni", 4.529, 9.262, 30.696], ["Ni", 6.918, 12.524, 30.752], ["Ni", 6.783, 2.709, 30.805], ["Ni", 4.475, 4.368, 30.788], ["Ni", 6.877, 7.624, 30.716], ["Ni", 2.181, 10.9, 30.717], ["Ni", 2.014, 1.049, 30.789], ["Al", 4.513, 6.821, 30.732], ["Al", 6.898, 10.072, 30.706], ["Al", 6.715, 0.24, 30.782], ["Al", 2.089, 3.533, 30.807], ["Al", 6.851, 5.178, 30.781], ["Al", 2.161, 8.453, 30.706], ["Al", 4.546, 11.704, 30.733], ["Al", 4.4, 1.885, 30.807]]}, "run_times": ["r²SCAN relaxation of a bulk crystal, in our DFT code, 2 runs (2 atoms): 6 to 8 s each on 8 vCPUs (AMD EPYC).", "r²SCAN relaxation of a bulk crystal, in our DFT code (1 atoms): 12 s on 16 vCPUs (AMD EPYC).", "r²SCAN relaxation of the bulk crystals on their common plane lattice, in our DFT code (1 atoms): 58 s on 16 vCPUs (AMD EPYC).", "search for the stack's forms with the learned potentials PET-MAD-XS and PET-MAD, 2 runs (203 atoms): 1,026 to 1,225 s each on 16 vCPUs (AMD EPYC).", "r²SCAN relaxation of the stack, in our DFT code, 7 runs (201 to 203 atoms): 729 to 2,345 s each on 32 vCPUs (AMD EPYC, AMD EPYC 9755, Intel Xeon).", "r²SCAN single point of a strained bulk crystal, in our DFT code, 2 runs (2 atoms): 87 to 120 s each on 16 vCPUs (Intel Xeon).", "r²SCAN single point, in our DFT code (203 atoms): 2,513 s on 60 vCPUs (AMD EPYC).", "r²SCAN relaxation of one of the parted halves, in our DFT code, 2 runs (75 to 80 atoms): 119 to 158 s each on 16 vCPUs (AMD EPYC).", "r²SCAN single point, in our DFT code, 2 runs (75 to 80 atoms): 974 to 2,496 s each on 16 vCPUs (Intel Xeon).", "PBEsol relaxation of a bulk crystal, in our DFT code (2 atoms): 10 s on 16 vCPUs (AMD EPYC).", "PBEsol relaxation of a bulk crystal, in our DFT code (2 atoms): 8 s on 8 vCPUs (AMD EPYC).", "PBEsol single point, in our DFT code, 2 runs (75 to 80 atoms): 433 to 1,723 s each on 16 vCPUs (Intel Xeon, Intel Xeon 6975P-C).", "RPBE relaxation of a bulk crystal, in our DFT code (2 atoms): 13 s on 16 vCPUs (AMD EPYC).", "RPBE relaxation of a bulk crystal, in our DFT code (2 atoms): 11 s on 8 vCPUs (AMD EPYC).", "RPBE single point, in our DFT code, 2 runs (75 to 80 atoms): 654 to 1,971 s each on 16 vCPUs (Intel Xeon).", "r²SCAN relaxation of one of the parted halves, in our DFT code, 2 runs (123 to 128 atoms): 17 to 19 s each on one H100.", "r²SCAN single point, in our DFT code, 2 runs (123 to 128 atoms): 76 to 83 s each on one H100.", "PBEsol single point, in our DFT code, 3 runs (123 to 203 atoms): 39 to 68 s each on one H100.", "RPBE single point, in our DFT code, 3 runs (123 to 203 atoms): 43 to 73 s each on one H100.", "r²SCAN transmission in our DFT code (358 atoms): 260 s on one H100.", "PBEsol transmission in our DFT code (358 atoms): 167 s on one H100.", "LAK transmission in our DFT code (358 atoms): 390 s on one H100."]}